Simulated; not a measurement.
{"material": "amorphous Mg₀.₆Be₀.₄O₁ on GaN", "family": "amorphous insulators on GaN and silicon carbide", "design": {"channel": "GaN", "host": "Mg", "guest": "Be", "share": 0.4, "nitrogen": 0}, "what": "one cell of amorphous Mg₀.₆Be₀.₄O₁", "formula": "Be28Mg42O70", "method": "Quenched from the melt with the learned potential PET-MAD, which also gave the vibrations, and relaxed with its cell in r²SCAN (our DFT code). The gap with vibrations is from one snapshot, so its difference from the gap at rest is noisy. A gap is at Γ. It passes over one filled level for every 20 anions, and up to as many empty ones that are spread over fewer than ten atoms. The optical permittivity is from r²SCAN in VASP.", "check_against_measurements": {"summary": "Barriers for holes were compared with 18 photoemission values from three groups, mostly of simple oxides on GaN. A change of insulator within one group's values was 0.63 eV off, against 1.03 eV for predicting no change, but among the metal oxides alone it was hardly better than predicting no change. Barriers for electrons failed the same check (1.6 eV off, no better than no change), and oxynitrides, the interface's own dipole and the other properties are unchecked.", "properties": {"barrier for holes": {"bar": "missed, with an error in a change of 0.63 eV, where 0.5 was allowed and predicting no change gives 1.03", "least_change_taken_as_resolved": "0.65 eV"}}, "failed": {"barrier for electrons": "an error in a change of 1.63 eV, against a bar of 0.50 and 1.60 for predicting no change"}}, "known_limit": "Against 12 measured cases on GaN and SiC, ten of this method's conduction edges were within about 0.8 eV, as often high as low. MgO's was about 3 eV too low, and that of an oxide of Al and Ti 1.5 eV too high. So a change in the barrier for electrons between insulators was no better than predicting none.", "caveats": ["By our own rule, a cell is partly crystallised if its cations' strongest Bragg peak is over half a perfect crystal's. Glassy ones have 0.15 to 0.4 of it, and some lie between.", "The hybrid's gaps of these glasses can miss those of real films by about 2 eV either way. Silica's is 9.9 eV against a measured 8.9 (Afanas'ev and Stesmans, 2000), and MgO's barriers on GaN are 2.3 eV for holes and 0.1 for electrons, against a measured 1.2 and 2.8 (Supardan and colleagues, 2019)."], "quench_ps": 14.7, "partly_crystallised": false, "density_g_cm3": 2.725, "optical_permittivity_zz": 2.737, "gap_ev": {"r2scan": 4.05, "hse06": 5.071, "dielectric_dependent_pbe0": 6.916, "dielectric_dependent_pbe0_with_vibrations": 6.677}, "cations": {"Be": {"anions_around": 3.429, "median_bond_angstrom": 1.585}, "Mg": {"anions_around": 4.881, "median_bond_angstrom": 2.039}}, "largest_force_left_ev_angstrom": 0.023, "structure_from_learned_potential": {"lattice_angstrom": [[11.389, 0.0, 0.0], [0.0, 11.389, 0.0], [0.0, 0.0, 11.389]], "sites_fractional": [["Mg", 0.8277, 0.5171, 0.9206], ["Be", 0.85, 0.8163, 0.5119], ["O", 0.9386, 0.2142, 0.4853], ["O", 0.9073, 0.3798, 0.2572], ["Be", 0.2123, 0.7364, 0.1479], ["Mg", 0.2048, 0.625, 0.597], ["Be", 0.1042, 0.8795, 0.1295], ["Be", 0.9751, 0.698, 0.0229], ["O", 0.0607, 0.3872, 0.054], ["O", 0.6477, 0.5149, 0.6664], ["O", 0.4186, 0.411, 0.4388], ["Mg", 0.7748, 0.644, 0.1278], ["O", 0.2789, 0.0742, 0.267], ["O", 0.7805, 0.1891, 0.3019], ["O", 0.2968, 0.6455, 0.1125], ["O", 0.4696, 0.2558, 0.2513], ["O", 0.3151, 0.0489, 0.6662], ["Mg", 0.8939, 0.3209, 0.0633], ["Mg", 0.9602, 0.2286, 0.3154], ["Mg", 0.606, 0.7402, 0.5569], ["Be", 0.1315, 0.7977, 0.8775], ["O", 0.2283, 0.8079, 0.5974], ["Be", 0.707, 0.0159, 0.9329], ["O", 0.2977, 0.2489, 0.5631], ["Mg", 0.5504, 0.3059, 0.3923], ["O", 0.0425, 0.072, 0.3044], ["Mg", 0.4349, 0.5832, 0.4371], ["Mg", 0.2657, 0.9175, 0.7716], ["O", 0.9189, 0.577, 0.0625], ["Be", 0.2892, 0.1828, 0.6804], ["Mg", 0.9247, 0.7655, 0.7989], ["O", 0.5236, 0.1636, 0.7842], ["O", 0.2612, 0.7979, 0.9088], ["Be", 0.5893, 0.2051, 0.8964], ["Mg", 0.5811, 0.9022, 0.1417], ["Mg", 0.4312, 0.4337, 0.9401], ["Mg", 0.762, 0.1951, 0.4799], ["O", 0.7073, 0.1515, 0.9252], ["Be", 0.0996, 0.5966, 0.7869], ["Be", 0.1632, 0.1347, 0.3073], ["Mg", 0.0371, 0.0547, 0.7434], ["Be", 0.7694, 0.3257, 0.2598], ["Mg", 0.4772, 0.0238, 0.7003], ["O", 0.7339, 0.7874, 0.4457], ["Mg", 0.4091, 0.8911, 0.9566], ["Be", 0.3449, 0.5275, 0.1558], ["Mg", 0.7547, 0.1412, 0.129], ["O", 0.5785, 0.1809, 0.5058], ["O", 0.0758, 0.0087, 0.5772], ["O", 0.4425, 0.0123, 0.0829], ["Mg", 0.2366, 0.9844, 0.5354], ["O", 0.7256, 0.9774, 0.0638], ["O", 0.2641, 0.4474, 0.2334], ["Be", 0.7503, 0.434, 0.6202], ["O", 0.873, 0.1118, 0.7022], ["O", 0.6903, 0.6023, 0.9854], ["O", 0.2511, 0.1997, 0.0324], ["Mg", 0.4578, 0.0889, 0.2359], ["O", 0.2329, 0.8685, 0.1814], ["Be", 0.816, 0.8763, 0.1064], ["Mg", 0.9796, 0.7441, 0.2977], ["Be", 0.5918, 0.8617, 0.7499], ["Mg", 0.5268, 0.6301, 0.0258], ["Mg", 0.6018, 0.0157, 0.4679], ["O", 0.2085, 0.4536, 0.5454], ["O", 0.2814, 0.0319, 0.9033], ["O", 0.0552, 0.2433, 0.6743], ["O", 0.687, 0.4007, 0.3553], ["O", 0.4511, 0.873, 0.7843], ["Mg", 0.0497, 0.833, 0.6075], ["O", 0.8989, 0.9195, 0.2119], ["Mg", 0.1292, 0.2905, 0.5258], ["O", 0.5109, 0.2863, 0.9695], ["Be", 0.6998, 0.7132, 0.3317], ["Mg", 0.7866, 0.2316, 0.7922], ["O", 0.7831, 0.0154, 0.4793], ["O", 0.6333, 0.7306, 0.7448], ["O", 0.7116, 0.7909, 0.2077], ["Mg", 0.0106, 0.4968, 0.1803], ["O", 0.7856, 0.6016, 0.2996], ["Be", 0.7025, 0.6176, 0.7362], ["O", 0.0558, 0.6858, 0.9013], ["Mg", 0.5502, 0.2747, 0.6515], ["O", 0.4673, 0.4887, 0.1092], ["O", 0.035, 0.5798, 0.3299], ["O", 0.3092, 0.8976, 0.4083], ["O", 0.4449, 0.5907, 0.8817], ["O", 0.0682, 0.7484, 0.1318], ["O", 0.5845, 0.9868, 0.2996], ["O", 0.8604, 0.4971, 0.5653], ["Mg", 0.9615, 0.018, 0.4521], ["O", 0.0759, 0.885, 0.7898], ["Mg", 0.2818, 0.6268, 0.936], ["O", 0.4288, 0.4098, 0.673], ["Mg", 0.2177, 0.3432, 0.1025], ["O", 0.5856, 0.6316, 0.3757], ["Be", 0.0208, 0.1023, 0.0153], ["Be", 0.2009, 0.1564, 0.9036], ["Mg", 0.0176, 0.3046, 0.8252], ["O", 0.0832, 0.4607, 0.8239], ["O", 0.0791, 0.9977, 0.0802], ["O", 0.835, 0.6097, 0.7716], ["O", 0.4647, 0.6371, 0.6004], ["Be", 0.2787, 0.7839, 0.4709], ["O", 0.5941, 0.9239, 0.6154], ["O", 0.156, 0.2623, 0.3483], ["O", 0.2597, 0.4504, 0.9637], ["O", 0.8696, 0.8341, 0.6466], ["O", 0.2665, 0.2429, 0.8033], ["Mg", 0.7703, 0.9744, 0.6614], ["Be", 0.3421, 0.3816, 0.5532], ["O", 0.2787, 0.6574, 0.4286], ["Be", 0.9792, 0.0313, 0.1869], ["O", 0.5406, 0.7968, 0.0149], ["Mg", 0.39, 0.1702, 0.9228], ["O", 0.2421, 0.6024, 0.762], ["Be", 0.2745, 0.9385, 0.29], ["Be", 0.9466, 0.1946, 0.6164], ["Be", 0.6734, 0.5327, 0.344], ["O", 0.8604, 0.7901, 0.0001], ["O", 0.06, 0.1468, 0.8954], ["O", 0.7276, 0.3031, 0.643], ["Mg", 0.5578, 0.3421, 0.1281], ["Be", 0.5103, 0.5189, 0.6553], ["Mg", 0.8917, 0.4974, 0.3929], ["O", 0.7264, 0.3169, 0.1256], ["Be", 0.9155, 0.5786, 0.6581], ["O", 0.9674, 0.8307, 0.4432], ["Mg", 0.3237, 0.3124, 0.3298], ["Mg", 0.1886, 0.5223, 0.376], ["Mg", 0.4143, 0.7004, 0.7552], ["O", 0.9305, 0.1497, 0.1058], ["Be", 0.1245, 0.4467, 0.9511], ["Mg", 0.7556, 0.9292, 0.322], ["O", 0.0351, 0.6455, 0.6663], ["Mg", 0.2629, 0.0375, 0.0846], ["Mg", 0.6891, 0.7721, 0.9244], ["Mg", 0.2518, 0.42, 0.7557], ["O", 0.6906, 0.9307, 0.8295], ["O", 0.8641, 0.3488, 0.8911]]}, "structure_after_r2scan": {"lattice_angstrom": [[11.453, 0.07, 0.283], [0.07, 11.789, 0.113], [0.283, 0.113, 10.81]], "sites_fractional": [["Mg", 0.9035, 0.5, 0.895], ["Be", 0.8534, 0.8288, 0.5165], ["O", 0.9361, 0.2983, 0.4912], ["O", 0.8951, 0.3569, 0.2415], ["Be", 0.2006, 0.7286, 0.1558], ["Mg", 0.2059, 0.6292, 0.5821], ["Be", 0.0912, 0.8697, 0.1422], ["Be", 0.9801, 0.7004, 0.0252], ["O", 0.0603, 0.3819, 0.0574], ["O", 0.6374, 0.5426, 0.709], ["O", 0.4319, 0.4177, 0.4419], ["Mg", 0.7711, 0.6546, 0.1045], ["O", 0.2685, 0.0582, 0.3067], ["O", 0.7804, 0.1839, 0.3455], ["O", 0.2801, 0.6331, 0.1145], ["O", 0.4665, 0.2428, 0.264], ["O", 0.3067, 0.0612, 0.6407], ["Mg", 0.8731, 0.2929, 0.0644], ["Mg", 0.954, 0.2239, 0.328], ["Mg", 0.635, 0.6845, 0.5804], ["Be", 0.1396, 0.8021, 0.8624], ["O", 0.2487, 0.8039, 0.5864], ["Be", 0.6997, 0.0287, 0.9298], ["O", 0.3012, 0.2656, 0.5458], ["Mg", 0.5543, 0.31, 0.3934], ["O", 0.0329, 0.0802, 0.295], ["Mg", 0.4483, 0.5814, 0.4433], ["Mg", 0.27, 0.9392, 0.7641], ["O", 0.9194, 0.5815, 0.0508], ["Be", 0.269, 0.1887, 0.6612], ["Mg", 0.9149, 0.7704, 0.8114], ["O", 0.5017, 0.1699, 0.7819], ["O", 0.27, 0.7966, 0.8907], ["Be", 0.5734, 0.2043, 0.891], ["Mg", 0.571, 0.8889, 0.1594], ["Mg", 0.4348, 0.4398, 0.9196], ["Mg", 0.7567, 0.2639, 0.5121], ["O", 0.6923, 0.1581, 0.9187], ["Be", 0.097, 0.6054, 0.7799], ["Be", 0.1555, 0.1272, 0.319], ["Mg", 0.0407, 0.0505, 0.7091], ["Be", 0.7653, 0.3084, 0.2731], ["Mg", 0.4774, 0.0452, 0.6721], ["O", 0.7493, 0.7598, 0.4578], ["Mg", 0.4019, 0.8939, 0.9551], ["Be", 0.3421, 0.5154, 0.1439], ["Mg", 0.7349, 0.1094, 0.1789], ["O", 0.5888, 0.2014, 0.5217], ["O", 0.0882, 0.9949, 0.5407], ["O", 0.4084, 0.97, 0.1433], ["Mg", 0.2554, 0.9795, 0.494], ["O", 0.7134, 0.97, 0.059], ["O", 0.2779, 0.4302, 0.2334], ["Be", 0.7346, 0.4651, 0.6532], ["O", 0.8621, 0.1352, 0.6677], ["O", 0.6843, 0.6305, 0.9552], ["O", 0.2289, 0.1923, 0.0423], ["Mg", 0.4524, 0.0793, 0.2698], ["O", 0.2175, 0.8565, 0.1884], ["Be", 0.8201, 0.8902, 0.0942], ["Mg", 0.9623, 0.6896, 0.3187], ["Be", 0.5943, 0.8819, 0.7281], ["Mg", 0.521, 0.6384, 0.0075], ["Mg", 0.6613, 0.0608, 0.4563], ["O", 0.2147, 0.4601, 0.5466], ["O", 0.2898, 0.0355, 0.9111], ["O", 0.0699, 0.2211, 0.6541], ["O", 0.7051, 0.392, 0.381], ["O", 0.4509, 0.8926, 0.7667], ["Mg", 0.0627, 0.8292, 0.6015], ["O", 0.8799, 0.9312, 0.213], ["Mg", 0.1298, 0.314, 0.515], ["O", 0.4959, 0.2896, 0.9653], ["Be", 0.7081, 0.693, 0.3412], ["Mg", 0.787, 0.24, 0.7937], ["O", 0.8141, 0.9694, 0.4708], ["O", 0.6497, 0.7551, 0.7463], ["O", 0.6944, 0.7733, 0.2189], ["Mg", 0.9831, 0.485, 0.1753], ["O", 0.8064, 0.5893, 0.2924], ["Be", 0.6994, 0.6315, 0.8027], ["O", 0.0595, 0.6974, 0.895], ["Mg", 0.5395, 0.2957, 0.6645], ["O", 0.4709, 0.4928, 0.0933], ["O", 0.0377, 0.5392, 0.334], ["O", 0.3617, 0.8767, 0.3842], ["O", 0.4441, 0.5987, 0.8534], ["O", 0.0555, 0.741, 0.1435], ["O", 0.6134, 0.0089, 0.2916], ["O", 0.841, 0.5168, 0.5727], ["Mg", 0.9776, 0.9692, 0.4164], ["O", 0.0939, 0.8961, 0.7786], ["Mg", 0.2772, 0.6274, 0.9289], ["O", 0.42, 0.4212, 0.6975], ["Mg", 0.1883, 0.3172, 0.1462], ["O", 0.6081, 0.6074, 0.3918], ["Be", 0.0064, 0.0808, 0.004], ["Be", 0.1902, 0.1418, 0.9077], ["Mg", 0.0455, 0.2882, 0.821], ["O", 0.0743, 0.4671, 0.8279], ["O", 0.0686, 0.9842, 0.0787], ["O", 0.8447, 0.6168, 0.7808], ["O", 0.4633, 0.6437, 0.6071], ["Be", 0.3106, 0.7764, 0.4562], ["O", 0.6122, 0.9637, 0.6045], ["O", 0.1521, 0.2581, 0.3345], ["O", 0.2642, 0.4521, 0.9484], ["O", 0.8873, 0.8495, 0.6575], ["O", 0.2405, 0.2429, 0.7978], ["Mg", 0.7781, 0.9812, 0.659], ["Be", 0.3471, 0.3935, 0.5569], ["O", 0.2921, 0.6531, 0.4137], ["Be", 0.9661, 0.0319, 0.1827], ["O", 0.526, 0.8012, 0.019], ["Mg", 0.3684, 0.1957, 0.9079], ["O", 0.2343, 0.6087, 0.7547], ["Be", 0.3189, 0.9172, 0.2582], ["Be", 0.9514, 0.2148, 0.6006], ["Be", 0.6993, 0.5196, 0.3533], ["O", 0.8618, 0.7956, 0.9995], ["O", 0.056, 0.1256, 0.8818], ["O", 0.7101, 0.337, 0.6716], ["Mg", 0.5434, 0.3345, 0.1255], ["Be", 0.4928, 0.5507, 0.7131], ["Mg", 0.9, 0.4556, 0.4139], ["O", 0.7053, 0.2852, 0.1478], ["Be", 0.9103, 0.5966, 0.6529], ["O", 0.9797, 0.8033, 0.4384], ["Mg", 0.3277, 0.3063, 0.3526], ["Mg", 0.2024, 0.5262, 0.3593], ["Mg", 0.381, 0.7346, 0.733], ["O", 0.9107, 0.1306, 0.0949], ["Be", 0.1321, 0.4407, 0.9558], ["Mg", 0.7474, 0.8919, 0.3319], ["O", 0.0377, 0.6466, 0.6521], ["Mg", 0.2455, 0.0338, 0.0971], ["Mg", 0.6756, 0.8064, 0.922], ["Mg", 0.249, 0.4374, 0.7563], ["O", 0.6893, 0.9499, 0.8238], ["O", 0.8841, 0.3344, 0.8872]]}, "run_times": ["r²SCAN and HSE06 on the channel's crystal in our DFT code (4 atoms): 11 s on 16 vCPUs (Intel Xeon).", "melt, quench and vibrations of the glass with PET-MAD, 6 runs (140 atoms): 1,570 to 3,437 s each on 4 vCPUs (AMD EPYC, Intel Xeon).", "r²SCAN relaxation of the glass in our DFT code, 6 runs (140 atoms): 161 to 598 s each on 16 vCPUs (Intel Xeon).", "levels of the glass in our DFT code, once with HSE06 and twice with dielectric-dependent PBE0, 6 runs (140 atoms): 346 to 838 s each on 16 vCPUs (Intel Xeon).", "melt and quench of the insulator on the channel with PET-MAD, 10 runs (323 atoms): 619 to 3,010 s each on 16 vCPUs (AMD EPYC, Intel Xeon).", "r²SCAN relaxation of the stack in our DFT code, 10 runs (413 atoms): 394 to 1,127 s each on 16 vCPUs (Intel Xeon)."]}